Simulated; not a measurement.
{"formula": "Pr2NiGa12", "space_group": "P4/nbm", "property": "plasma frequency and Fermi velocity", "method": {"name": "r²SCAN", "program": "Our DFT code and BoltzTraP2 26.3.1", "known_error": "In our tests on 28 metals, its plasma frequencies missed the measured ones by 13% in the median and were mostly too high, most of all in the magnets Fe and FeSn, at 1.7 and 2.6 times the measured."}, "notes": ["BoltzTraP2 interpolated the bands from 1734 irreducible k-points. The sums over the Fermi surface are at 300 K, without spin–orbit coupling. The plasma frequency is Drude's, unscreened. All electrons are taken to have one mean free path λ, which isn't calculated. Correlations that make electrons heavier are left out.", "The remaining notes are on the crystal's structure and ground state.", "Pr is calculated as trivalent, with its 4f electrons held in the core, so their moment and levels are left out. Its PAW file is pslibrary's, regenerated with an added f projector that was set by agreement with VASP."], "structure": {"origin_choice": 2, "cell": {"a": 6.031, "c": 15.35}, "sites": [["Pr", "4h", 0.75, 0.25, 0.2433], ["Ni", "2c", 0.75, 0.25, 0], ["Ga", "4g", 0.25, 0.25, 0.1815], ["Ga", "4g", 0.25, 0.25, 0.3413], ["Ga", "8m", 0.0003, 0.9997, 0.0829], ["Ga", "8m", 0.0738, 0.9262, 0.5709]], "relaxed_in": "r²SCAN", "starting_structure": "a calculated one from the Materials Project"}, "values": {"plasma_frequency_eV": 3.96, "rms_fermi_velocity_1e5_m_per_s": 6.89, "resistivity_times_mean_free_path_1e-16_ohm_m2": 25.4, "lowest_plasma_frequency_eV": 2.43, "highest_plasma_frequency_eV": 4.53, "resistivity_times_mean_free_path_along_best_axis_1e-16_ohm_m2": 20.0, "resistivity_times_mean_free_path_along_worst_axis_1e-16_ohm_m2": 54.5}, "ground_state": {"method": "r²SCAN", "program": "our DFT code", "energy_above_hull_meV_per_atom": 0, "magnetic_order_without_4f_moments": "none"}, "notes_on_the_results": {"notes": ["The plasma frequency is 4.53 eV in the ab plane and 2.43 along c, with a root mean square of 3.96. On their own k-mesh, these sums have 0.24 states per eV and atom at the Fermi level.", "The resistivity times λ is 20.0 × 10⁻¹⁶ Ω m² in the ab plane and 54.5 along c, with a harmonic mean of 25.4."]}, "run_times": {"this_property": ["Our DFT code, r²SCAN single point with band energies, 12 runs (30 atoms, 100 k-points): from 15 s (bands at 24 k-points) to 3.8 min (bands at 654 k-points) on 16 vCPUs, summing to 22 min.", "BoltzTraP2, band interpolation and Boltzmann transport, 6 runs (30 atoms): from 5 s (16 bands, 24 irreducible k-points) to 26 s (16 bands, 1,734 irreducible k-points) on 4 vCPUs (Intel Xeon), summing to 64 s.", "Together these used 5.9 vCPU-hours."]}}